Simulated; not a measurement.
{"formula": "Zr2NbMn9", "space_group": "R-3m", "property": "relaxed structure and formation energy", "method": {"name": "r²SCAN", "program": "dft", "known_error": "On magnetic metals in our tests, it missed measured formation enthalpies by 0.08 eV per atom and volumes by 2% on average. Its competing phases and elements may have used any of our builds. Put on one zero, their energies agreed within 0.13 meV per atom in nine of ten, but about one magnetic run in fifty ended in another state."}, "notes": ["A learned potential took the relaxation's first steps, and DFT finished it. No distortion of lower symmetry was looked for, except any that an order of spins or orbitals brings, so the crystal may be unstable against one.", "The hull is built from a list of measured and predicted phases of these elements, in the same method. Most of those were relaxed by a learned potential and then loosely by DFT, which in a few left the potential's cell as it was.", "In our tests the cohesive energies of 22 transition metals missed by 0.4 eV per atom on average, and a compound carries its elements' errors in proportion.", "The states at the Fermi level are averaged over about 0.1 eV.", "A label such as Mn1 counts that element's sites, in the structure's order.", "The formation energy is relative to ω-Zr (lower in r²SCAN than its usual form), bcc Nb and antiferromagnetic δ-Mn (lower in r²SCAN than its usual form).", "Our list of phases has no other structure of this formula, so none was compared.", "r²SCAN can give a metal moments that are too large, or that the real one lacks, and can choose the wrong order.", "r²SCAN's large moments on Mn made several metals' volumes over 5% too large in our tests."], "caution": "Some of these results are doubtful; see the notes after them.", "values": {"formation_energy_eV_per_atom": 0.018, "energy_above_hull_meV_per_atom": 112, "cohesive_energy_eV_per_atom": 3.89, "band_gap_eV": 0.0, "states_at_fermi_level_per_eV_per_atom": 0.74, "unenhanced_sommerfeld_coefficient_mJ_per_K2_per_mol_of_atoms": 1.75, "density_g_per_cm3": 6.83, "volume_Å3_per_atom": 15.59, "magnetic_order": "antiferromagnetic", "kind_of_order_is_decided_in_this_method": true, "net_moment_μB_per_formula_unit": 0.0, "dimensions_of_bonding": 3, "is_polar": false, "nearest_neighbours_Å": {"Mn–Mn": 2.5, "Zr–Mn": 2.9, "Nb–Mn": 2.98}, "neighbours": {"Zr": "12 Mn (6 at 2.90, 3 at 3.05 and 3 at 3.08 Å), 3 Zr at 3.28 Å and 1 Nb at 3.38 Å", "Nb": "18 Mn (6 at 2.98 and 12 at 3.29 Å) and 2 Zr at 3.38 Å", "Mn1": "6 Mn at 2.54 Å and 6 Zr at 3.05 Å [icosahedron]", "Mn2": "9 Mn (3 at 2.50, 3 at 2.56 and 3 at 2.98 Å) and 3 Nb at 2.98 Å", "Mn3": "7 Mn at 2.50 to 2.65 Å, 3 Zr (2 at 2.90 and 1 at 3.08 Å) and 2 Nb at 3.29 Å [icosahedron]"}, "lowest_mixture_of_other_formulas": [{"formula": "ZrMn2", "space_group": "P6_3/mmc", "share_of_atoms": 0.5, "formation_energy_eV_per_atom": -0.171, "structure_is_from": "the Materials Project"}, {"formula": "NbMn2", "space_group": "Ama2", "share_of_atoms": 0.25, "formation_energy_eV_per_atom": -0.037}, {"formula": "Mn", "share_of_atoms": 0.25}], "energy_above_that_mixture_meV_per_atom": 112}, "structure": {"cell": {"a": 5.153, "c": 24.403}, "sites": [["Zr", "6c", 0, 0, 0.1383], ["Nb", "3a", 0, 0, 0], ["Mn", "3b", 0, 0, 0.5], ["Mn", "6c", 0, 0, 0.3361], ["Mn", "18h", 0.1622, 0.8378, 0.2497]], "relaxed_in": "r²SCAN", "before_relaxation": {"source": "a calculated one from the Alexandria database", "space_group": "R-3m", "cell": {"a": 4.812, "c": 24.08}, "sites": [["Zr", "6c", 0, 0, 0.1408], ["Nb", "3a", 0, 0, 0], ["Mn", "3b", 0, 0, 0.5], ["Mn", "6c", 0, 0, 0.3372], ["Mn", "18h", 0.1616, 0.8384, 0.2519]]}}, "notes_on_the_results": {"notes": ["In its magnetic order, a distortion strains the crystal by up to 1.9% and shifts atoms by up to 0.09 Å, which is averaged out in the structure that is given."]}, "run_times": {"relaxation_and_ground_state": ["The learned potential PET-OMat, first guess at the structure, which DFT may not use (12 atoms): 7 s on 4 vCPUs (Intel Xeon).", "r²SCAN single point, 4 runs (12 atoms, spin-polarised): from 69 s to 2.5 min (both of those: 256 k-points, light settings) on 4 vCPUs (Intel Xeon), summing to 7.0 min.", "r²SCAN relaxation, 14 runs (spin-polarised): from 19 s (12 atoms, 256 k-points, 6 steps) to 4.5 min (24 atoms, 120 k-points, 6 steps) on 16 vCPUs (Intel Xeon), summing to 23 min.", "r²SCAN single point, 22 runs (12 atoms): from 24 s (49 k-points, spin-polarised) to 90 s (256 k-points, spin-polarised, light settings) on 4 vCPUs (Intel Xeon), summing to 18 min.", "r²SCAN single point, 52 runs (spin-polarised): from 15 s (12 atoms, 256 k-points, light settings) to 3.1 min (24 atoms, 250 k-points) on 16 vCPUs, summing to 41 min.", "r²SCAN single point with band energies (24 atoms, 270 k-points, bands at 180 k-points, spin-polarised): 5.0 min on 16 vCPUs (Intel Xeon).", "Together these used 20 vCPU-hours."]}}